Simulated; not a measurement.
{"formula": "Cu3P4S3Br3", "space_group": "Pnma", "property": "point defect", "of": {"defect": "Te on Br's site", "site": ["Br", "8d", 0.1959, 0.0488, 0.836]}, "method": {"name": "r²SCAN supercell at one k-point, searched from several starting structures in PBEsol, corrected for its size, and set against HSE06's band edges", "program": "VASP 6.6.1, with our DFT code for the band edges and the permittivity, and pydefect 0.10.1 for the correction", "known_error": "Twenty-four acceptors' levels were 0.26 eV from measured ones on average, and mostly too deep; formation energies were 0.5 eV off for Schottky and Frenkel pairs, nearly all in halides, and a like calculation of neutral oxygen vacancies was 0.8 eV off."}, "notes": ["Charges from +1 to −1 were calculated, in a supercell of 104 atoms whose images lie 11.9 Å apart. There, at one mean-value k-point, away from Γ, VASP relaxed nine defect structures with PBEsol, and then, with r²SCAN, the best at each charge that the defect held. A relaxation stops, often at its first step in the second functional, once it is predicted to gain under 4 meV more in the first or 8 meV in the second, and that gain is counted. One that runs out of steps may have up to 50 meV left. The size correction (after Kumagai and Oba) uses a static permittivity of 5.8 to 7.4 by axis. Of two sites it is on the one that is lowest at a charge of −1, by 0.10 eV in PBEsol. Its other charges were started only there, and on another site its levels may differ.", "The remaining notes are on the crystal's structure and ground state.", "r²SCAN binds monovalent Cu in halides too weakly against divalent Cu and the metal, by 0.3 to 0.5 eV for each Cu atom in our tests against measurement. So it makes the real CuCl, CuBr and CuI unstable, and halides with less Cu too stable.", "r²SCAN puts Cu's and Ag's filled d levels too high, so such a compound's gap is typically 0.6 to 1.1 eV too narrow, and can close."], "caution": "Some of these results are doubtful; see the notes after them.", "structure": {"cell": {"a": 18.899, "b": 9.852, "c": 6.611}, "sites": [["Cu", "4c", 0.1335, 0.25, -0.0224], ["Cu", "8d", 0.1843, 0.0172, 0.4688], ["P", "4c", 0.0232, 0.25, 0.8982], ["P", "4c", 0.3508, 0.25, 0.5622], ["P", "8d", 0.1147, 0.6345, 0.3373], ["S", "4c", 0.4415, 0.25, 0.3818], ["S", "8d", 0.0086, 0.5856, 0.2837], ["Br", "4c", 0.1566, 0.25, 0.3414], ["Br", "8d", 0.1959, 0.0488, 0.836]], "relaxed_in": "r²SCAN", "starting_structure": "a calculated one from the Materials Project"}, "values": {"host_band_gap_eV": 2.71, "stable_charges": [1, 0, -1], "transition_levels": [{"charges": "+1/0", "above_valence_band_eV": 0.39, "below_conduction_band_eV": 2.32}, {"charges": "0/-1", "above_valence_band_eV": 1.41, "below_conduction_band_eV": 1.3}], "formation_energy_with_fermi_level_at_valence_band_top_eV": {"+1": 0.63, "0": 1.02, "-1": 2.43}, "formation_energy_with_fermi_level_in_mid_gap_eV": 1.02, "growth_for_these_energies": {"chemical_potentials_from_elements_at_0_K_eV": {"Te": -0.1, "Br": -0.54}, "in_equilibrium_with": ["the phases into which the crystal would decompose, in its place", "solid Cu₃Br₄ from OQMD", "solid Cu₂P₇ from the Materials Project", "solid Cu₃PS₄ from the Materials Project", "solid Cu₇P₁₂S₉Br₇ from OQMD", "solid CuTe₂Br from the Materials Project"]}, "unpaired_electrons": {"+1": 0, "0": 1, "-1": 0}, "capture_of_a_carrier": {"charge_before": -1, "captures": "hole", "zero_phonon_line_eV": 1.41, "relaxation_energy_eV": 0.19, "mean_phonon_energy_meV": 28, "huang_rhys_factor": 6.7, "classical_barrier_to_nonradiative_capture_eV": 1.96, "emission_peak_if_radiative_eV": 1.22, "emission_width_at_300_K_eV": 0.24}}, "ground_state": {"method": "r²SCAN", "program": "our DFT code", "energy_above_hull_meV_per_atom": 14, "magnetic_order": "none"}, "notes_on_the_results": {"notes": ["Aligned by the mean electrostatic potential, HSE06's valence-band top lies 0.71 eV below r²SCAN's, and its conduction-band bottom 0.27 eV above r²SCAN's, whose gap is 1.73 eV with the supercell's settings. Unless it is said below, a deep level stays put while those edges move, so its depth changes by that edge's shift.", "At a charge of −1, it has 3 Cu at 2.50 Å and 1 P at 3.02 Å, where Br had 3 Cu at 2.46 to 2.51 Å. At a charge of 0, with one unpaired electron and 44% of the atoms' spin on one Te, it has 3 Cu at 2.46 to 2.50 Å, where Br had 3 Cu at 2.46 to 2.51 Å. At a charge of +1, it has 3 Cu at 2.44 to 2.49 Å, where Br had 3 Cu at 2.46 to 2.51 Å.", "By these energies the crystal can't form from Br₂ at 1000 K and 1 bar (−1.08 eV for Br), so, of the growths that its competing phases allow, the one that needs the least of that gas is taken, whether or not it is the best. These energies put the crystal 14 meV per atom above its competing phases of other formulas, which is within the functional's error, so it is taken as level with them, which narrows the chemical potentials' range or fixes them.", "At a charge of −1 the defect can capture a hole from the valence-band top, which frees 1.41 eV. The atoms then move, by 2.7 amu^½ Å in mass-weighted distance, and give 0.19 eV to phonons, so the emission peaks at 1.22 eV. Of that relaxation, 0.06 eV is the correction for the cell's size, mostly for the ions' polarisation beyond it. The motion and its forces are only those within the cell. By the forces that set off that motion, the phonons' mean energy is 28 meV, and so the Huang–Rhys factor is 6.7. That makes the band 0.17 eV wide at half its height in the cold, and 0.24 eV at 300 K. The two states' parabolas cross 2.0 eV up, which is the classical barrier to capture without light. Any error in HSE06's gap passes into these energies. Stiff modes rule the phonons' mean energy, so the Huang–Rhys factor is a lower bound. In our tests in GaN, this method's emission peaks were 0.15 to 0.9 eV too low.", "With the Fermi level less than 0.27 eV below the conduction-band bottom its energy is below zero, so it would form until it had pushed the Fermi level back.", "The level (+1/0) lies inside r²SCAN's own valence band, and would leave the gap if it moved with that edge to HSE06's. Only the nearest neighbours are listed, so longer bonds may be left out. HSE06 often makes so wide a gap too narrow, by a few tenths of an eV or, in the widest, by over 2 eV, so levels may lie further from one edge or both than is given, and one just inside the true gap may be missed. The edges' error also passes into the formation energies of charged states, and of those with a shallow or localised carrier."]}, "run_times": {"this_property": ["Our DFT code, r²SCAN single point (52 atoms, 8 k-points): 27 s on 4 vCPUs (AMD EPYC).", "Our DFT code, HSE06 single point with band energies (52 atoms, 4 k-points, bands at 1 k-point): 3.5 min on 32 vCPUs (AMD EPYC).", "Our DFT code, r²SCAN single point with band energies (52 atoms, 30 k-points, bands at 4 k-points): 26 s on 16 vCPUs (AMD EPYC).", "Our DFT code, r²SCAN DFPT Γ-point phonons, permittivity and Born charges with their ground state (52 atoms, 12 k-points, further k-points of its own for the field's response): 5.8 min on 16 vCPUs (AMD EPYC).", "pydefect, finite-size charge corrections, 10 runs: 2 to 3 s each on 4 vCPUs, summing to 21 s.", "Its runs, timed or not, include those on the perfect crystal, and any on an element, but not those behind its hull of competing phases."]}}